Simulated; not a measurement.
{"formula": "Rb2TeI6", "space_group": "Fm-3m", "property": "the band gap in LAK, TASK, mTASK or HLE17, semilocal stand-ins for a hybrid", "method": {"name": "a meta-GGA made for gaps, starting from the crystal as relaxed in r²SCAN+rVV10", "program": "VASP 6.6.1", "settings": {"functional": "HLE17"}, "run_in": "HLE17", "in_general": "Each meta-GGA is self-consistent on the ground state's structure and magnetic order, without spin–orbit coupling. Against measured gaps, our mean signed errors for s–p semiconductors and for insulators over 4.5 eV were: TASK +0.1 and −0.5 eV, mTASK +0.4 and +0.5, LAK −0.2 and −2.4, HLE17 −0.3 and −1.7, and r²SCAN −0.6 and −2.5. All were low for oxides with empty d shells, and TASK averaged −0.7 in oxides and fluorides. VASP gives the levels, and our own scripts find the band edges. Any check in GPAW calls Libxc through a wrapper of our own for LAK and HLE17, and makes some of its PAW files afresh.", "caveats": ["HLE17's authors scaled its exchange and correlation empirically, partly to match semiconductors' measured band gaps, and this crystal may have been among those used."]}, "structure": {"cell": {"a": 11.579}, "sites": [["Rb", "8c", 0.25, 0.25, 0.25], ["Te", "4a", 0, 0, 0], ["I", "24e", 0.2535, 0, 0]], "relaxed_in": "r²SCAN+rVV10", "starting_structure": "a calculated one from the Materials Cloud three-dimensional crystals database, as copied in the data set Massive Atomic Diversity"}, "values": {"band_gap_in_HLE17_in_eV": 1.49, "excess_of_the_least_direct_gap_over_the_band_gap_in_HLE17_in_eV": 0.32}, "notes_on_the_results": {"notes": ["Band gap in HLE17, by VASP, on the structure that r²SCAN+rVV10 gave: 1.49 eV, indirect, from Γ to L. The least direct gap is 1.80 eV, at L.", "Band gap in r²SCAN+rVV10 itself, by our DFT code in the ground state: 1.39 eV, indirect, from Γ to L."]}, "run_times": {"this_calculation": ["VASP, HLE17 ground state and band-edge search (9 atoms, 3×3×3 k-mesh): 4.0 min on 16 vCPUs (AMD EPYC)."]}}